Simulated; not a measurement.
{"formula": "Cu(HSeO3)2", "space_group": "P2_1/c", "property": "electric field gradients and quadrupole couplings", "method": {"name": "r²SCAN+U (U = 3 eV on Cu)", "program": "dft", "known_error": "In our tests on 74 crystals, none a known magnet or with a U, 83 quadrupole couplings lay typically 10% from the measured ones, but small ones can be far off, and in four salts with nearly degenerate d orbitals Fe's Mössbauer splittings were mostly 1.6 to 3 times too large."}, "notes": ["The gradients are for atoms at rest. Vzz is the tensor's principal value of largest size. A coupling is the size of eQVzz/h, for the isotope's tabulated quadrupole moment Q (Stone, IAEA, INDC(NDS)-0833, 2021). A site's number counts its element's sites in the structure's order.", "The gradients are those of the magnetic state, whose order, uneven filling of the orbitals or slight distortion can give a site a gradient or an asymmetry that the structure's symmetry forbids. Where it makes a site's atoms differ, the largest is given. An NQR line leaves out the hyperfine field of that order, which would split it.", "Our tests had no ²H. Where water or a CH₃, NH₃ or NH₄ group turns, a measured coupling is an average, and can be far smaller.", "The remaining notes are on the crystal's structure and ground state.", "In our tests on ten oxides and oxychlorides of divalent Cu, the gap in r²SCAN with a U missed measured ones by 0.4 eV on average, and was from 1.0 too narrow to 0.4 too wide.", "r²SCAN+U can choose the wrong magnetic order, or give one to a crystal that really has none."], "caution": "Some of these results are doubtful; see the notes after them.", "structure": {"cell": {"a": 5.816, "b": 7.346, "c": 8.495, "beta": 130.63}, "sites": [["Cu", "2a", 0, 0, 0], ["H", "4e", 0.0714, 0.0958, 0.6666], ["Se", "4e", 0.3621, 0.6668, 0.2852], ["O", "4e", 0.0813, 0.7368, 0.037], ["O", "4e", 0.1652, 0.0167, 0.7909], ["O", "4e", 0.4207, 0.0499, 0.2448]], "relaxed_in": "r²SCAN+U (U = 3 eV on Cu)", "starting_structure": "a calculated one from the Materials Project"}, "values": {"sites": {"Cu": {"Vzz_1e21_V_per_m2": -15.4, "asymmetry": 0.05, "Vzz_axis": "at 87° to its shortest bond (to O)", "isotope": "63Cu", "quadrupole_coupling_size_MHz": 82.2, "highest_NQR_line_MHz": 41.1}, "H": {"Vzz_1e21_V_per_m2": 2.83, "asymmetry": 0.15, "isotope": "2H", "quadrupole_coupling_size_MHz": 0.195, "highest_NQR_line_MHz": 0.154}, "Se": {"Vzz_1e21_V_per_m2": -38.5, "asymmetry": 0.38}, "O1": {"Vzz_1e21_V_per_m2": 13.7, "asymmetry": 0.48, "isotope": "17O", "quadrupole_coupling_size_MHz": 8.45, "highest_NQR_line_MHz": 2.43}, "O2": {"Vzz_1e21_V_per_m2": -13.5, "asymmetry": 0.9, "isotope": "17O", "quadrupole_coupling_size_MHz": 8.34, "highest_NQR_line_MHz": 2.24}, "O3": {"Vzz_1e21_V_per_m2": 14.1, "asymmetry": 0.3, "isotope": "17O", "quadrupole_coupling_size_MHz": 8.73, "highest_NQR_line_MHz": 2.57}}}, "ground_state": {"method": "r²SCAN+U", "program": "dft", "energy_above_hull_meV_per_atom": 0, "magnetic_order": "antiferromagnetic"}, "notes_on_the_results": {"notes": ["Among the atoms of Cu, Vzz lies along 2 different directions.", "By Löwdin's projections, Cu's d orbitals hold 9.25 electrons, and dxy + dx²−y² − (dxz + dyz)/2 − dz² is −0.68, with z along the axis of Vzz. These counts move charge from anions to cations, so they compare only between sites with like neighbours, and to about 0.03 electron. A positive imbalance makes Vzz more positive, but uneven p orbitals, which aren't counted, often outweigh it.", "Where the asymmetry is near 1, Vzz's sign and axis say little.", "The remaining notes are on the crystal's structure and ground state.", "The electrons with a U may settle in several states, and this is the lowest that a search found in this cell."]}, "run_times": {"this_property": ["r²SCAN+U single point with electric field gradients (44 atoms, 80 k-points, spin-polarised): 51 s on 16 vCPUs (AMD EPYC).", "r²SCAN+U single point (44 atoms, 80 k-points, spin-polarised): 64 s on 16 vCPUs (AMD EPYC).", "Together these used 31 vCPU-minutes."]}}